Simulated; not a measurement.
{"formula": "C9H7NO4Zn", "space_group": "C2/c", "property": "band gap under pressure", "method": {"name": "r²SCAN+rVV10, from cells of slightly less and more volume with the shape and atoms relaxed, at 0 K", "program": "dft", "known_error": "In our tests of r²SCAN on nine mostly stiff crystals without moments, the gap's dE/d ln V was on average 1.0 eV from the measured one and its dE/dP 7 meV per GPa, though a soft crystal's error per GPa can be many times that."}, "notes": ["The remaining notes are on the crystal's structure and ground state.", "The gap in r²SCAN+rVV10 is typically 20 to 30% too narrow, by our tests."], "structure": {"cell": {"a": 8.498, "b": 13.953, "c": 7.169, "beta": 112.53}, "sites": [["N", "4e", 0, 0.2316, 0.25], ["H", "4e", 0, 0.5061, 0.25], ["H", "8f", 0.1311, 0.2361, 0.8008], ["H", "8f", 0.1512, 0.3185, 0.6243], ["H", "8f", 0.2265, 0.165, 0.118], ["Zn", "4e", 0, 0.0846, 0.25], ["C", "4e", 0, 0.4284, 0.25], ["C", "8f", 0.1385, 0.2787, 0.2503], ["C", "8f", 0.1448, 0.3789, 0.2606], ["C", "8f", 0.1943, 0.0663, 0.7025], ["C", "8f", 0.2208, 0.2805, 0.7653], ["O", "8f", 0.0584, 0.097, 0.5719], ["O", "8f", 0.2093, 0.01, 0.304]], "relaxed_in": "r²SCAN+rVV10", "starting_structure": "a measured one from the Crystallography Open Database"}, "values": {"gap_slope_with_pressure_meV_per_GPa": -44.8, "gap_slope_with_log_volume_eV": 1.35, "least_direct_gap_slope_with_log_volume_eV": 1.3, "hydrostatic_bulk_modulus_GPa": 30.3}, "ground_state": {"method": "r²SCAN+rVV10", "program": "dft", "energy_above_hull_meV_per_atom": 161, "band_gap_eV": 3.63, "magnetic_order": "none"}, "notes_on_the_results": {"notes": ["With 2% less and more volume (steps of 0.02 in ln V), and the shape and atoms relaxed, the pressure changes by +0.65 and −0.56 GPa, which is a bulk modulus of 30.3 GPa. Each 1% of volume changes a by 0.21%, b by 0.10% and c by 0.55%, and the angles too.", "The r²SCAN+rVV10 gap changes by −27 meV when squeezed and by +27 meV when stretched, so dE/d ln V is 1.35 eV and dE/dP is −44.8 meV per GPa.", "The least direct gap changes by −26 meV when squeezed and by +25 meV when stretched, so its dE/d ln V is 1.30 eV and its dE/dP is −42.8 meV per GPa."]}, "run_times": {"this_property": ["r²SCAN+rVV10 relaxation in a fixed cell, 9 runs (44 atoms, 120 k-points): from 27 s (4 steps) to 58 s (7 steps) on 16 vCPUs (AMD EPYC), summing to 5.7 min.", "r²SCAN+rVV10 single point with band energies, 3 runs (44 atoms, 24 k-points, bands at 51 k-points): 12 to 18 s each on 16 vCPUs (AMD EPYC), summing to 47 s.", "Together these used 1.7 vCPU-hours."]}}